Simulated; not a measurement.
{"formula": "Ta2MoCo9", "space_group": "P4/mmm", "property": "plasma frequency and Fermi velocity", "method": {"name": "r²SCAN", "program": "The DFT code and BoltzTraP2 26.3.1", "known_error": "In our tests on 28 metals, its plasma frequencies missed the measured ones by 13% in the median and were mostly too high, most of all in the magnets Fe and FeSn, at 1.7 and 2.6 times the measured."}, "notes": ["BoltzTraP2 interpolated the bands from 355 irreducible k-points. The sums over the Fermi surface are at 300 K, without spin–orbit coupling. The plasma frequency is Drude's, unscreened. All electrons are taken to have one mean free path λ, which isn't calculated. Correlations that make electrons heavier are left out.", "These are the figures of the magnetic order that is given, and can change much with that order.", "The remaining notes are on the crystal's structure and ground state.", "r²SCAN puts the magnetic metals Cr, Fe and Co too low in energy beside many of their compounds, so one that has been made can seem unstable, most of all where that element is among its competing phases.", "r²SCAN can give a metal moments that are too large, or that the real one lacks, and can choose the wrong order."], "caution": "The crystal's structure or ground state is in some doubt; see the notes after the results.", "structure": {"cell": {"a": 3.6, "c": 10.785}, "sites": [["Ta", "2g", 0, 0, 0.3325], ["Mo", "1a", 0, 0, 0], ["Co", "1c", 0.5, 0.5, 0], ["Co", "2e", 0, 0.5, 0.5], ["Co", "2h", 0.5, 0.5, 0.3307], ["Co", "4i", 0, 0.5, 0.161]], "relaxed_in": "r²SCAN", "starting_structure": "a calculated one from the Alexandria database"}, "values": {"plasma_frequency_eV": 3.41, "rms_fermi_velocity_1e5_m_per_s": 3.24, "resistivity_times_mean_free_path_1e-16_ohm_m2": 16.4, "lowest_plasma_frequency_eV": 3.0, "highest_plasma_frequency_eV": 3.6, "resistivity_times_mean_free_path_along_best_axis_1e-16_ohm_m2": 14.4, "resistivity_times_mean_free_path_along_worst_axis_1e-16_ohm_m2": 22.6, "spin_polarisation_of_current_percent": -29}, "ground_state": {"method": "r²SCAN", "program": "dft", "energy_above_hull_meV_per_atom": 80, "magnetic_order": "ferromagnetic", "kind_of_order_is_decided_in_this_method": false}, "notes_on_the_results": {"notes": ["The plasma frequency is 3.60 eV in the ab plane and 3.00 along c, with a root mean square of 3.41.", "The resistivity times λ is 14.4 × 10⁻¹⁶ Ω m² in the ab plane and 22.6 along c, with a harmonic mean of 16.4.", "The mean plasma frequency is 2.03 eV for the majority spin and 2.74 eV for the minority spin, which add in squares. In these sums the two spins have 0.03 and 0.47 states per eV and atom, with root-mean-square velocities of 8.19 and 2.68 × 10⁵ m/s. With one relaxation time, the current's spin polarisation is 29%, in favour of the minority spin.", "The remaining notes are on the crystal's structure and ground state.", "The magnetic order is undecided, since the lowest states are too close to rank with confidence."]}, "run_times": {"this_property": ["r²SCAN single point with band energies, 5 runs (12 atoms, 784 k-points, spin-polarised): from 16 s (bands at 60 k-points) to 45 s (bands at 320 k-points) on 16 vCPUs (AMD EPYC), summing to 2.7 min.", "BoltzTraP2, band interpolation and Boltzmann transport, 3 runs (12 atoms): from 8 s (27 bands, 60 irreducible k-points) to 10 s (28 bands, 355 irreducible k-points) on 4 vCPUs (Intel Xeon), summing to 27 s.", "Together these used 44 vCPU-minutes."]}}